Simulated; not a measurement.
{"formula": "Ni3Sb4O6F6", "space_group": "I-43m", "property": "vacancy", "of": {"defect": "O vacancy", "charge": 0}, "method": {"name": "r²SCAN+U (U = 2.4 eV on Ni) supercell, relaxed in a fixed cell", "program": "dft", "known_error": ""}, "notes": ["It is in an antiferromagnetic supercell of 76 atoms that repeats every 11.5 Å.", "With a U, the energy of elemental O has a shift that is fitted to measured formation enthalpies.", "In the compound the chemical potential of O is at most its element's, and wherever it is lower, the vacancy costs less by as much.", "Only the neutral defect was calculated, though in a crystal with a gap a charged one may cost less.", "The values leave out spin–orbit coupling.", "The remaining notes are on the crystal's structure and ground state.", "In our tests on oxides of divalent Mn or Ni, the gap in r²SCAN with a U was mostly too narrow, by up to 1.8 eV.", "r²SCAN+U can choose the wrong magnetic order, or give one to a crystal that really has none."], "caution": "Some of these results are doubtful; see the notes after them.", "values": {"formation_energy_with_its_atom_put_in_its_element_eV": 3.9, "element_as": "O₂'s fitted energy", "change_of_net_moment_muB": 0.0}, "structure": {"cell": {"a": 8.104}, "sites": [["Ni", "6b", 0, 0.5, 0.5], ["Sb", "8c", 0.1622, 0.1622, 0.1622], ["O", "12e", 0.251, 0, 0], ["F", "12d", 0.25, 0.5, 0]], "relaxed_in": "r²SCAN+U (U = 2.4 eV on Ni)", "starting_structure": "a measured one from the Crystallography Open Database"}, "ground_state": {"method": "r²SCAN+U", "program": "dft", "energy_above_hull_meV_per_atom": 0, "magnetic_order": "antiferromagnetic"}, "notes_on_the_results": {"notes": ["Relaxing moves the nearest atoms: 2 Sb by 0.28 Å inwards; 1 Ni by 0.05 Å outwards. The only distance that shortens by 0.4 Å or more, to under 3.6 Å, is Sb–Sb, from 3.72 to 3.15 Å.", "The crystal's gap in r²SCAN+U is 3.54 eV, and the vacancy leaves 2.0 electrons in it, about 1.1 eV above the valence band.", "Taken as a simple anion's, the vacancy frees two electrons. A U can hold them on single atoms, so relaxations were started with them on chosen atoms, and with none chosen. In the lowest, no single atom with a U takes up much of them. Every start ended in that state. Other placements may be lower.", "A learned potential (PET-OMat) finds the crystal itself ready to distort, which may be its own error, so DFT started from the undistorted crystal. Other minima weren't looked for, and one may be lower."]}, "run_times": {"this_property": ["The learned potential PET-OMat, relaxations of a supercell with a vacancy (75 atoms, 1 defect position): 80 s on 16 vCPUs (AMD EPYC).", "r²SCAN+U relaxation in a fixed cell, 4 runs (2×2×2 k-mesh, spin-polarised): from 71 s to 94 s (both of those: 75 atoms, 6 steps) on 16 vCPUs (AMD EPYC), summing to 5.3 min.", "r²SCAN+U single point, 2 runs (38 atoms, spin-polarised): 25 s (16 k-points) and 28 s (32 k-points) on 4 vCPUs (AMD EPYC).", "r²SCAN+U single point (75 atoms, 16 k-points, spin-polarised): 90 s on 16 vCPUs (AMD EPYC).", "Together these used 2.2 vCPU-hours.", "Its runs, timed or not, include those on the perfect crystal, but not any shared ones behind its element's energy."]}}